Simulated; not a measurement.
{"formula": "KNdS2", "space_group": "R-3m", "property": "point defect", "of": {"defect": "Mg on Nd's site"}, "method": {"name": "r²SCAN+rVV10 supercell at one k-point, searched from several starting structures in PBEsol, corrected for its size, and set against HSE06's band edges", "program": "VASP 6.6.1, with our DFT code for the band edges and the permittivity, and pydefect 0.10.1 for the correction", "known_error": "Twenty-four acceptors' levels were 0.26 eV from measured ones on average, and mostly too deep, and localised holes were up to 0.8 eV too deep; formation energies were 0.5 eV off for Schottky and Frenkel pairs, nearly all in halides, and a like calculation of neutral oxygen vacancies was 0.8 eV off."}, "notes": ["Charges from +3 to −1 were calculated, in a supercell of 48 atoms whose images lie 11.3 Å apart. There, at one mean-value k-point, away from Γ, VASP relaxed 17 defect structures with PBEsol, and then, with r²SCAN+rVV10, the best at each charge that the defect held. A relaxation stops, often at its first step in the second functional, once it is predicted to gain under 4 meV more in the first or 8 meV in the second, and that gain is counted. One that runs out of steps may have up to 50 meV left. The size correction (after Kumagai and Oba) uses a static permittivity of 7.2 to 14.5 by axis.", "The remaining notes are on the crystal's structure and ground state.", "Nd is calculated as trivalent, with its 4f electrons held in the core, so their moment and levels are left out. Its PAW file is pslibrary's, regenerated with an added f projector that was set by agreement with VASP.", "The gap in r²SCAN+rVV10 is usually too narrow, but the 4f levels that are left out, above all Pr's and Tb's, can really lie inside a wide gap, and make the real one narrower still."], "caution": "Some of these results are doubtful; see the notes after them.", "values": {"host_band_gap_eV": 3.13, "stable_charges": [1, 0, -1], "further_charges_may_be_stable": true, "transition_levels": [{"charges": "+1/0", "above_valence_band_eV": 0.68, "below_conduction_band_eV": 2.45}, {"charges": "0/-1", "above_valence_band_eV": 0.74, "below_conduction_band_eV": 2.39, "kind": "hole localised at the defect"}], "formation_energy_with_fermi_level_at_valence_band_top_eV": {"+1": 0.73, "0": 1.41, "-1": 2.15}, "formation_energy_with_fermi_level_in_mid_gap_eV": 0.58, "growth_for_these_energies": {"favours_the_defect": "most", "chemical_potentials_from_elements_at_0_K_eV": {"Mg": -3.08, "Nd": -6.01}, "in_equilibrium_with": ["solid K₂S₃ from the Materials Project", "solid MgS from the Materials Project", "solid K₂MgS₂ (structure by analogy)"]}, "unpaired_electrons_outside_4f_shells": {"+1": 0, "0": 1, "-1": 0}, "capture_of_a_carrier": {"charge_before": 0, "captures": "electron", "zero_phonon_line_eV": 2.39, "relaxation_energy_eV": 0.98, "mean_phonon_energy_meV": 24, "huang_rhys_factor": 40.2, "classical_barrier_to_nonradiative_capture_eV": 0.5, "emission_peak_if_radiative_eV": 1.4, "emission_width_at_300_K_eV": 0.55}}, "structure": {"cell": {"a": 4.17, "c": 21.857}, "sites": [["K", "3a", 0, 0, 0], ["Nd", "3b", 0, 0, 0.5], ["S", "6c", 0, 0, 0.237]], "relaxed_in": "r²SCAN+rVV10", "starting_structure": "a measured one from the Crystallography Open Database"}, "ground_state": {"method": "r²SCAN+rVV10", "program": "our DFT code", "energy_above_hull_meV_per_atom": 0, "magnetic_order_without_4f_moments": "none"}, "notes_on_the_results": {"notes": ["Aligned by the mean electrostatic potential, HSE06's valence-band top lies 0.37 eV below r²SCAN+rVV10's, and its conduction-band bottom 0.21 eV above r²SCAN+rVV10's, whose gap is 2.55 eV with the supercell's settings. The 4f electrons of Nd are held in the core, so any band edge, level or trapping that they would bring is left out. Unless it is said below, a deep level stays put while those edges move, so its depth changes by that edge's shift.", "At the level (0/−1) the hole is localised on a pair of S that were 3.80 Å apart. Its energy is taken from the orbital that it empties, in the distorted cell with that orbital filled, since r²SCAN would spread it out, and moves with the valence-band top from r²SCAN to HSE06.", "At a charge of −1, it has 6 S at 2.75 to 2.79 Å, where Nd had 6 S at 2.86 Å. At a charge of +1, it has 6 S at 2.50 to 2.87 Å, where Nd had 6 S at 2.86 Å, and lies 0.5 Å off the site, and 2 S atoms have moved 0.9 Å towards the defect's site, and two S have formed a bond of 2.15 Å. At a charge of +2, with one unpaired electron and 81% of the atoms' spin on two S, it has 4 S at 2.43 Å, where Nd had 6 S at 2.86 Å (of which 2 S are now 3.47 to 3.54 Å away), and lies 0.9 Å off the site, and one S atom has moved 2.1 Å towards the defect's site, and two S have formed a bond of 2.07 Å. At a charge of 0 the defect has the localised hole. It is shared by two S, which close from 3.80 to 3.18 Å and hold 41% of its orbital each.", "At a charge of 0 the defect can capture an electron from the conduction-band bottom, which frees 2.39 eV. The atoms then move, by 4.4 amu^½ Å in mass-weighted distance, and give 0.98 eV to phonons, so the emission peaks at 1.40 eV. Of that relaxation, 0.24 eV is the correction for the cell's size, mostly for the ions' polarisation beyond it. The motion and its forces are only those within the cell. By the forces that set off that motion, the phonons' mean energy is 24 meV, and so the Huang–Rhys factor is 40. That makes the band 0.37 eV wide at half its height in the cold, and 0.55 eV at 300 K. The two states' parabolas cross 0.50 eV up, which is the classical barrier to capture without light. Any error in HSE06's gap passes into these energies. Stiff modes rule the phonons' mean energy, so the Huang–Rhys factor is a lower bound. In our tests in GaN, this method's emission peaks were 0.15 to 0.9 eV too low.", "At a charge of +2 the last hole lies on the host, is repelled by the defect, and is bound by less than the valence-band top moves from r²SCAN to HSE06, so that charge isn't counted. Whether a charge more positive than +1 is stable isn't known, since that turns on an energy that this method can't give.", "These numbers aren't settled, and are only for information. With the Fermi level at the valence-band top, the formation energy came out at 0.49 eV at a charge of +2. Counted from the valence-band top, the runs put the level (+2/+1) at 0.24 eV.", "With the Fermi level less than 0.98 eV below the conduction-band bottom its energy is below zero, so it would form until it had pushed the Fermi level back.", "The charge 0 is stable by only 0.03 eV, which is within this method's error, so it may not be stable at all. This Mg has no valence electron left to give once the defect's charge is −1, so at +1 the further holes are on the host's atoms. Only the nearest neighbours are listed, so longer bonds may be left out. HSE06 often makes so wide a gap too narrow, by a few tenths of an eV or, in the widest, by over 2 eV, so levels may lie further from one edge or both than is given, and one just inside the true gap may be missed. The edges' error also passes into the formation energies of charged states, and of those with a shallow or localised carrier.", "The remaining notes are on the crystal's structure and ground state.", "Learned potentials relaxed some other structures of this formula and put them higher, and DFT didn't calculate them, so one may still be lower."]}, "run_times": {"this_property": ["Our DFT code, r²SCAN single point, 2 runs (4 atoms): 9 s (108 k-points) and 13 s (392 k-points) on 4 vCPUs (Intel Xeon).", "Our DFT code, r²SCAN single point with band energies, 3 runs (4 atoms): from 6 s (108 k-points, bands at 8 k-points) to 12 s (196 k-points, bands at 4 k-points) on 4 vCPUs (Intel Xeon), summing to 28 s.", "Our DFT code, HSE06 single point (4 atoms, 108 k-points): 22 s on 16 vCPUs (Intel Xeon).", "Our DFT code, r²SCAN DFPT Γ-point phonons, permittivity and Born charges with their ground state (4 atoms, 108 k-points, 144-point k-mesh for the field's response in a reduced basis, 400-point k-mesh for the sum of the electric susceptibility): 4.4 min on 4 vCPUs (Intel Xeon).", "pydefect, finite-size charge corrections, 22 runs: 2 to 4 s each on 4 vCPUs (Intel Xeon), summing to 56 s.", "Its runs, timed or not, include those on the perfect crystal, and any on an element, but not those behind its hull of competing phases."]}}